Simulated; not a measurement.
{"material": "amorphous SiO₂/largely crystalline HfO₂ with an oxide layer of 75% Eu and 25% Ga", "family": "dipole layers between amorphous silica and largely crystalline hafnia", "design": {"dopant": "Ga", "codopant": "Eu", "share": 75}, "added_cations_1e14_per_cm2": {"Eu": 5.44, "Ga": 1.81}, "method": "Learned potentials made this structure. NEP89 quenched the two films, and PET-MAD relaxed them, and then, with every mass set to 25 u, melted the middle of the stack at 5000 K, held it at 3200 K for 4.5 ps, cooled it to 1400 K in 9 ps and then to 100 K, and relaxed it. r²SCAN in VASP at 420 eV (PAW, Γ point, dipole correction) then relaxed it for up to 12 steps, towards 0.12 eV/Å. Atoms tagged 0 stayed where the potentials put them, and those tagged 2 moved as one body. A threshold shift is the vacuum step of a blank, which is the same stack with a layer of HfO₂, less this stack's. The learned potential is poor for open 4f shells, so it melted Y in place of Eu, and only the DFT relaxation tells the two apart. There Eu is trivalent, with its 4f electrons held in the core, so their levels are left out of the gap. Our DFT code has no PAW file of Eu, Gd or Yb with 4f in the core, so VASP calculated these cells. The undoped ones are our DFT code's.", "check_against_measurements": "This method missed its check: for six elements, differences between mean shifts were 0.32 V off, where 0.25 was allowed and predicting no change gives 0.44. That supports a large change's direction, and not its size. The other quantities are unchecked. No measured shift was compared for Eu. No measured shift was compared for Ga.", "limits": "There is no silicon channel, gate metal or fixed charge, and the layer was put at the interface by hand. The potentials have no explicit long-range electrostatics. PET-MAD's energies favour large dipoles more than r²SCAN's do, so it probably exaggerates differences between layers. The slab's free faces can set its gap. The melt's height is fixed by an assumed volume for each oxide, which the added thickness mostly repeats.", "note": "This is one small glass. Its step scatters from glass to glass by 0.6 to 1.2 V, depending on the layer, so only the mean of many is a prediction. A state's shares are of its weight inside VASP's PAW spheres, and another division would give other shares.", "zero_of_the_shifts": "The blank only adds HfO₂ to HfO₂, which should shift nothing, yet its vacuum step lies 0.26 ± 0.05 V from that of the stack with no layer, for an unknown cause. So the zero of these shifts is unsure by about that much, and those from the blank were mostly more negative than the measured ones.", "threshold_shift_of_all_cells_V": {"mean": -0.338, "standard_error": 0.074, "cells": 128, "mean_from_the_stack_with_no_layer": -0.073}, "r2SCAN": {"vacuum_step_hafnia_less_silica_eV": -0.545, "slab_gap_eV": 4.128, "highest_filled_state_shares": {"O": 0.94, "Si": 0.0, "Hf": 0.06, "Eu": 0.0, "Ga": 0.0}, "lowest_empty_state_shares": {"O": 0.27, "Si": 0.05, "Hf": 0.19, "Eu": 0.39, "Ga": 0.11}, "threshold_shift_V": -1.135, "largest_force_left_eV_per_angstrom": 1.156, "dopants": {"Eu": {"effective_coordination_number": 5.21, "oxygen_bond_angstrom": 2.317, "share_of_its_oxygens_on_Si": 0.54, "share_of_its_oxygens_on_Hf": 0.54}, "Ga": {"effective_coordination_number": 4.23, "oxygen_bond_angstrom": 1.897, "share_of_its_oxygens_on_Si": 0.12, "share_of_its_oxygens_on_Hf": 0.88}}, "Si_O_Si_bridges": 41, "oxygens_on_one_Si": 14, "O_O_bonds": 0}, "structure_from_the_learned_potentials": {"cell_angstrom": [10.5, 10.5, 29.0], "elements": "O O Si O O Si O Si Si O O O Si O O O O O O O O O O Si O O O O O Si Si O Si Si O O O O Si O O O O Si Si O Si Si Si O O Si Si O Si O O O Si O O O Si O Si O O Si O O O Si O O Hf O O O Hf O Hf O O O O O O Hf O O Hf O O O O O Hf O Hf O Hf O Hf O Hf Hf O Hf Hf Hf O Hf O O Hf O O Hf O Hf O Hf O O O O O O O O Hf Hf O Hf O O O O Hf O Hf O O O Eu O O Eu O O O Eu O Eu O O O Eu Eu Ga Ga O O O", "tags": "10111001000001111011110001100110010111100010001010000010110100100001101012122121121112211211112112221122221222212121212211221221111211122221121211111111111111111111", "positions_angstrom": [[9.302, 7.252, 10.316], [4.267, 9.809, 8.699], [3.24, 1.48, 11.674], [1.973, 1.83, 12.631], [8.661, 0.766, 16.103], [1.011, 0.326, 6.652], [6.202, 9.382, 6.779], [7.721, 1.733, 13.288], [4.406, 6.244, 7.121], [1.91, 1.123, 5.551], [3.037, 5.492, 7.512], [6.726, 3.792, 5.091], [10.164, 8.204, 6.539], [1.13, 6.448, 9.979], [7.427, 2.938, 14.286], [2.876, 1.17, 10.101], [10.2, 2.468, 11.182], [7.624, 4.59, 7.509], [2.46, 9.159, 10.419], [7.472, 8.766, 11.468], [4.202, 2.759, 11.856], [6.831, 0.467, 13.637], [8.337, 10.475, 7.77], [10.288, 6.881, 9.081], [7.386, 8.302, 8.818], [1.784, 4.016, 9.26], [9.119, 7.72, 16.563], [5.408, 3.419, 7.373], [9.9, 5.67, 8.075], [3.038, 9.043, 11.97], [8.643, 8.163, 15.075], [10.489, 1.35, 7.358], [3.357, 1.663, 6.077], [1.819, 5.044, 10.523], [8.288, 2.269, 6.438], [0.968, 4.783, 11.958], [3.366, 5.13, 11.019], [3.636, 4.833, 13.625], [7.723, 7.736, 10.296], [9.252, 4.658, 5.587], [2.946, 2.609, 7.358], [0.332, 9.541, 5.926], [2.906, 6.143, 17.924], [2.288, 4.052, 7.687], [7.985, 3.82, 6.119], [8.599, 2.178, 9.073], [8.716, 2.668, 10.643], [4.647, 9.438, 7.158], [2.81, 10.257, 9.262], [0.233, 6.815, 5.904], [1.908, 10.267, 7.876], [6.268, 4.406, 8.362], [8.918, 1.454, 7.676], [4.84, 5.424, 5.755], [4.229, 4.376, 12.224], [10.433, 8.205, 8.153], [6.902, 6.374, 10.563], [6.261, 3.866, 9.846], [7.622, 9.087, 7.433], [1.748, 8.725, 12.888], [4.16, 0.255, 6.305], [5.475, 5.844, 8.329], [9.728, 0.477, 14.986], [4.175, 7.852, 6.911], [10.364, 5.351, 6.543], [8.543, 8.26, 6.38], [1.026, 4.237, 6.686], [6.869, 4.842, 11.014], [5.825, 4.744, 12.223], [4.233, 2.712, 5.161], [7.693, 1.893, 11.651], [5.255, 3.833, 5.776], [5.414, 5.847, 18.218], [6.632, 0.693, 23.848], [6.688, 2.54, 19.768], [6.636, 4.192, 23.858], [1.381, 0.69, 23.849], [5.745, 0.613, 19.951], [2.677, 9.433, 23.48], [8.179, 2.194, 18.543], [6.698, 5.875, 19.808], [9.402, 2.44, 22.089], [8.357, 9.525, 19.346], [9.443, 1.441, 13.623], [2.685, 4.35, 19.853], [9.074, 7.692, 23.901], [6.68, 5.939, 21.897], [4.002, 4.299, 18.353], [7.901, 4.223, 19.985], [6.677, 9.442, 21.891], [1.493, 5.996, 19.644], [2.968, 2.467, 18.269], [0.216, 7.717, 20.196], [2.942, 0.726, 19.927], [6.682, 2.449, 21.895], [9.123, 6.888, 14.151], [0.478, 2.951, 12.944], [1.429, 5.936, 21.897], [2.679, 2.436, 23.482], [6.633, 7.694, 23.85], [4.247, 0.879, 18.148], [0.426, 0.695, 20.244], [7.929, 9.439, 23.475], [4.149, 9.435, 22.089], [0.015, 0.69, 22.375], [7.93, 2.438, 23.479], [8.255, 6.68, 19.068], [7.93, 5.939, 23.482], [2.678, 5.934, 23.484], [0.014, 7.689, 22.376], [3.822, 7.686, 23.907], [1.772, 9.554, 19.784], [3.827, 4.185, 23.909], [7.014, 8.473, 15.002], [5.263, 7.687, 22.379], [0.513, 2.694, 17.968], [4.152, 5.937, 22.096], [9.462, 8.167, 18.602], [1.381, 7.686, 23.852], [0.018, 4.19, 22.379], [5.372, 4.147, 20.227], [1.776, 2.508, 16.387], [9.074, 0.687, 23.9], [9.401, 9.44, 22.083], [8.604, 4.229, 16.814], [3.822, 0.681, 23.902], [1.432, 2.446, 21.896], [4.196, 8.084, 16.122], [1.322, 6.657, 14.93], [0.216, 4.113, 20.254], [4.25, 7.627, 18.504], [5.268, 4.189, 22.383], [2.775, 7.678, 19.951], [1.574, 2.357, 19.812], [0.766, 0.731, 15.44], [4.154, 2.439, 22.095], [1.428, 9.437, 21.893], [9.077, 4.188, 23.903], [5.263, 0.687, 22.377], [5.583, 7.698, 20.26], [9.382, 3.891, 18.621], [1.385, 4.189, 23.857], [0.661, 3.597, 14.926], [9.402, 5.939, 22.093], [10.038, 5.594, 15.958], [0.763, 9.195, 18.002], [6.016, 8.672, 18.1], [6.037, 9.178, 12.906], [3.191, 4.033, 16.398], [3.347, 9.476, 18.196], [5.696, 0.445, 16.693], [2.077, 9.474, 16.255], [8.393, 4.263, 11.034], [0.509, 7.019, 12.938], [3.816, 0.042, 12.259], [9.59, 9.39, 14.525], [3.037, 0.882, 16.418], [7.235, 2.276, 16.405], [3.302, 5.974, 15.376], [6.629, 9.393, 19.82], [5.837, 9.151, 16.351], [4.253, 8.072, 12.329], [0.156, 5.687, 18.096], [5.498, 2.716, 18.074]]}, "structure_after_r2SCAN": {"cell_angstrom": [10.5, 10.5, 29.0], "elements": "O O Si O O Si O Si Si O O O Si O O O O O O O O O O Si O O O O O Si Si O Si Si O O O O Si O O O O Si Si O Si Si Si O O Si Si O Si O O O Si O O O Si O Si O O Si O O O Si O O Hf O O O Hf O Hf O O O O O O Hf O O Hf O O O O O Hf O Hf O Hf O Hf O Hf Hf O Hf Hf Hf O Hf O O Hf O O Hf O Hf O Hf O O O O O O O O Hf Hf O Hf O O O O Hf O Hf O O O Eu O O Eu O O O Eu O Eu O O O Eu Eu Ga Ga O O O", "tags": "10111001000001111011110001100110010111100010001010000010110100100001101012122121121112211211112112221122221222212121212211221221111211122221121211111111111111111111", "positions_angstrom": [[9.301, 7.262, 10.314], [4.267, 9.809, 8.699], [3.206, 1.416, 11.565], [2.01, 1.81, 12.578], [8.465, 0.057, 15.697], [1.011, 0.326, 6.652], [6.202, 9.382, 6.779], [7.918, 1.652, 13.108], [4.406, 6.244, 7.121], [1.91, 1.123, 5.551], [3.037, 5.492, 7.512], [6.726, 3.792, 5.091], [10.164, 8.204, 6.539], [1.107, 6.412, 9.995], [8.201, 2.992, 13.924], [2.744, 1.102, 10.033], [10.168, 2.321, 11.115], [7.624, 4.59, 7.509], [2.394, 9.074, 10.39], [7.446, 8.776, 11.464], [4.275, 2.619, 11.544], [6.666, 0.824, 13.735], [8.337, 10.475, 7.77], [10.288, 6.881, 9.081], [7.386, 8.302, 8.818], [1.757, 3.986, 9.236], [8.64, 6.918, 16.148], [5.408, 3.419, 7.373], [9.9, 5.67, 8.075], [3.007, 8.947, 11.936], [8.312, 7.5, 14.68], [10.489, 1.35, 7.358], [3.357, 1.663, 6.077], [1.83, 5.0, 10.496], [8.288, 2.269, 6.438], [0.956, 4.658, 11.876], [3.391, 5.084, 10.935], [3.501, 4.314, 13.45], [7.708, 7.745, 10.301], [9.252, 4.658, 5.587], [2.946, 2.609, 7.358], [0.332, 9.541, 5.926], [2.52, 5.136, 17.582], [2.288, 4.052, 7.687], [7.985, 3.82, 6.119], [8.599, 2.178, 9.073], [8.692, 2.622, 10.617], [4.647, 9.438, 7.158], [2.777, 10.176, 9.25], [0.233, 6.815, 5.904], [1.908, 10.267, 7.876], [6.268, 4.406, 8.362], [8.918, 1.454, 7.676], [4.84, 5.424, 5.755], [4.243, 4.191, 12.063], [10.433, 8.205, 8.153], [6.946, 6.352, 10.59], [6.306, 3.886, 9.846], [7.622, 9.087, 7.433], [1.79, 8.545, 12.931], [4.16, 0.255, 6.305], [5.475, 5.844, 8.329], [9.546, -0.175, 14.59], [4.175, 7.852, 6.911], [10.364, 5.351, 6.543], [8.543, 8.26, 6.38], [1.026, 4.237, 6.686], [6.907, 4.824, 11.058], [5.806, 4.65, 12.211], [4.233, 2.712, 5.161], [7.63, 1.775, 11.501], [5.255, 3.833, 5.776], [5.037, 4.896, 17.822], [6.227, -0.302, 23.377], [6.356, 1.563, 19.337], [6.23, 3.197, 23.387], [0.976, -0.304, 23.378], [5.393, -0.36, 19.497], [2.271, 8.438, 23.008], [7.835, 1.187, 18.122], [6.364, 4.904, 19.356], [8.997, 1.446, 21.618], [8.006, 8.654, 18.889], [9.35, 0.817, 13.274], [2.28, 3.363, 19.44], [8.668, 6.698, 23.43], [6.275, 4.944, 21.425], [3.703, 3.322, 18.041], [7.546, 3.25, 19.524], [6.272, 8.448, 21.42], [1.064, 4.994, 19.176], [2.652, 1.495, 17.906], [-0.186, 6.719, 19.727], [2.568, -0.262, 19.492], [6.276, 1.454, 21.423], [8.687, 6.314, 13.634], [0.473, 2.869, 12.806], [1.024, 4.942, 21.425], [2.274, 1.442, 23.011], [6.228, 6.699, 23.379], [3.896, -0.117, 17.731], [0.05, -0.285, 19.787], [7.523, 8.444, 23.004], [3.744, 8.44, 21.618], [-0.39, -0.304, 21.904], [7.524, 1.444, 23.008], [7.86, 5.815, 18.648], [7.524, 4.944, 23.01], [2.272, 4.939, 23.013], [-0.391, 6.694, 21.904], [3.417, 6.692, 23.435], [1.396, 8.566, 19.324], [3.422, 3.19, 23.437], [6.748, 7.989, 14.603], [4.858, 6.692, 21.908], [0.206, 1.74, 17.548], [3.746, 4.942, 21.625], [9.085, 7.28, 18.167], [0.975, 6.691, 23.38], [-0.387, 3.195, 21.908], [5.01, 3.158, 19.782], [1.602, 1.613, 16.075], [8.668, -0.308, 23.429], [8.995, 8.446, 21.612], [8.016, 3.303, 16.543], [3.416, -0.314, 23.431], [1.026, 1.452, 21.424], [3.84, 7.043, 15.806], [0.887, 6.332, 14.625], [-0.178, 3.142, 19.807], [3.864, 6.661, 18.128], [4.863, 3.194, 21.912], [2.363, 6.705, 19.514], [1.212, 1.357, 19.386], [0.556, 0.043, 15.073], [3.748, 1.444, 21.624], [1.022, 8.443, 21.421], [8.672, 3.193, 23.431], [4.858, -0.308, 21.905], [5.185, 6.695, 19.823], [9.039, 2.893, 18.188], [0.979, 3.194, 23.386], [0.64, 3.174, 14.793], [8.996, 4.945, 21.621], [9.248, 4.641, 15.413], [0.38, 8.228, 17.564], [5.612, 7.75, 17.718], [5.971, 9.318, 12.905], [3.111, 3.034, 16.055], [2.978, 8.508, 17.775], [5.354, -0.517, 16.202], [1.697, 8.538, 15.73], [8.42, 4.201, 11.063], [0.177, 6.965, 12.68], [3.755, -0.008, 12.172], [9.386, 8.695, 14.176], [2.814, -0.008, 15.997], [6.794, 1.396, 15.991], [2.626, 5.103, 15.199], [6.29, 8.42, 19.388], [5.404, 8.161, 15.962], [4.321, 8.066, 12.16], [-0.274, 4.675, 17.599], [5.161, 1.719, 17.671]]}, "run_times": ["melt and quench of 2 cells with the learned potential PET-MAD, 64 runs (164 atoms): 2,820 to 4,438 s each on 4 vCPUs (AMD EPYC, Intel Xeon).", "r²SCAN relaxation in VASP, 128 runs (164 atoms): 998 to 4,667 s each on 16 vCPUs (AMD EPYC, Intel Xeon).", "HSE06 single point in VASP, 4 runs (164 atoms): 1,735 to 1,908 s each on 16 vCPUs (AMD EPYC, Intel Xeon)."]}